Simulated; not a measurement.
{"subject": "Segregation of C as an interstitial to the coincidence interface of Al3Sc(111) with two sheets of graphene", "series": ["Guests as interstitials at the coincidence interface of Al3Sc(111) with two sheets of graphene, in which the guest changes", "C as an interstitial at the interfaces of Al3Sc (L12), in which the other material or the faces that meet changes"], "method": "Plane-wave PAW r²SCAN+rVV10, at a cutoff of 390 eV, with no spin–orbit coupling, zero-point energy or entropy. The periodic cell has 136 sites and one guest for every 0.87 nm² of the interface, 10.0 Å from its images. Its size is fixed, and its second interface, whose atoms are held, is 15.6 Å away across the Al3Sc. The learned potential PET-MAD proposed forms at the interface from 66 starts. r²SCAN+rVV10 relaxed 6 of those forms, mostly the likeliest to be lowest. The perfect crystal, in a cell of 108 sites, was searched likewise. Throughout, the perfect crystal included, the guest is an added atom. It may prefer another sort of site, which isn't compared here. A guest beside a vacancy wasn't tried, and a large one may lie lower there. Nor was it tried on the sites of the C or inside that, where it may lie lower. Relaxations ran to 0.015 eV/Å, looser than the program's default, on 4 k-points with a Gaussian smearing of 0.25 eV. Each energy is a single point on 28 k-points, at a smearing of 0.15 eV, with a search for lower electronic states, extrapolated to no smearing. In those the program solves a few k-points and interpolates to the rest, which isn't its default, and the search's trials take a coarser mesh. The other cells' meshes are about as dense. The other methods are such single points on r²SCAN+rVV10's lowest structures, scaled to their own volume of Al3Sc: rev-vdW-DF2 (390 eV, lengths × 1.0035) and RPBE+D4 (390 eV, lengths × 0.9961). Neighbours are an element's atoms up to 1.25 times as far as its nearest. A segregation energy is a form's energy less that of the guest's lowest form in the perfect crystal, so a negative one means that the interface binds it. Whether the guest would dissolve or precipitate isn't tested.", "known_errors": "In our tests on 6 cases at interfaces, twice the area moved the lowest segregation energy by 0.04 eV on average (8% of the mean size, and at most 0.11 eV), and the change in the work of separation by 0.07 eV on average (8% of the mean size, and at most 0.18 eV). Harder searches on other potentials found a form over 0.05 eV lower, in the bulk or at the interface, in none of 20 random cases, and on the faces in 4 of 20. None of those tests had a compound wire or SiO2. An added guest in a conducting compound has many forms. ", "lab_check": "Too few measurements could be compared to pass or fail our segregation energies at interfaces. Against the only one, a loosely measured enthalpy at Al's interface with Al₂O₃, r²SCAN bound the guest too weakly, by 57% of the measured size.", "clean_interface": {"method": "r²SCAN+rVV10", "surface_cells_of_wire_and_partner": [3, 16], "angle_between_their_shortest_lattice_vectors_deg": 30.0, "wire_strain_percent": 0, "partner_principal_strains_percent": [1.8, 1.8], "wire_thickness_A": 15.6, "partner_thickness_A": 7.0, "wire_atoms_in_a_full_layer": 12, "wire_atoms_added_at_the_interface": 0, "wires_outer_layers": [{"atoms": 12, "spacing_from_the_partners_first_layer_A": 3.65}], "pairs_across_the_interface": {"Al-C": {"shortest_A": 3.61}, "Sc-C": {"shortest_A": 3.73}}, "work_of_separation_J_m2": 0.34, "work_of_parting_one_layer_within_the_wire_J_m2": 2.62, "found_by": "learned potentials' searches over translations and the number of the wire's formula units, with the lowest forms relaxed in r²SCAN+rVV10. The orientation and termination were chosen, and the interface was kept sharp."}, "in_the_perfect_crystal": [{"form": "interstitial", "r²SCAN+rVV10": {"nearest_site_of_the_clean_cell_A": 2.04, "guest_to_neighbours_A": {"Al": [2.03, 2.03, 2.03, 2.03], "Sc": [2.17, 2.17]}, "guest_Voronoi_volume_A3": 8.9, "largest_move_of_the_host_A": 0.13, "guest_Bader_charge_e": -3.26, "guest_Hirshfeld_moment_muB": 0.0}, "rev-vdW-DF2": {"guest_Hirshfeld_moment_muB": 0.0}, "RPBE+D4": {"guest_Hirshfeld_moment_muB": 0.0}}], "at_the_interface": [{"form": "interstitial, 3.0 Å from the plane", "such_places_per_nm2": 3.47, "r²SCAN+rVV10": {"nearest_site_of_the_clean_cell_A": 1.96, "guest_to_neighbours_A": {"Al": [2.05, 2.05, 2.06, 2.06], "Sc": [2.13, 2.21]}, "guest_Voronoi_volume_A3": 9.2, "largest_move_of_the_host_A": 0.18, "guest_Bader_charge_e": -3.22, "guest_Hirshfeld_moment_muB": 0.0, "segregation_energy_eV": -0.64}, "rev-vdW-DF2": {"guest_Hirshfeld_moment_muB": 0.0}, "RPBE+D4": {"guest_Hirshfeld_moment_muB": 0.0}}, {"form": "interstitial, 3.0 Å from the plane", "such_places_per_nm2": 3.47, "r²SCAN+rVV10": {"nearest_site_of_the_clean_cell_A": 1.94, "guest_to_neighbours_A": {"Al": [2.05, 2.05, 2.06, 2.06], "Sc": [2.14, 2.21]}, "guest_Voronoi_volume_A3": 9.2, "largest_move_of_the_host_A": 0.2, "guest_Bader_charge_e": -3.22, "guest_Hirshfeld_moment_muB": 0.0, "segregation_energy_eV": -0.64}}, {"form": "interstitial, 3.0 Å from the plane", "such_places_per_nm2": 3.47, "r²SCAN+rVV10": {"nearest_site_of_the_clean_cell_A": 1.95, "guest_to_neighbours_A": {"Al": [2.05, 2.05, 2.06, 2.06], "Sc": [2.14, 2.21]}, "guest_Voronoi_volume_A3": 9.2, "largest_move_of_the_host_A": 0.21, "guest_Bader_charge_e": -3.22, "guest_Hirshfeld_moment_muB": 0.0, "segregation_energy_eV": -0.62}}, {"form": "interstitial, 1.7 Å from the plane", "such_places_per_nm2": 3.47, "r²SCAN+rVV10": {"nearest_site_of_the_clean_cell_A": 1.69, "guest_to_neighbours_A": {"Al": [1.96, 1.96, 1.96], "Sc": [2.44]}, "guest_Voronoi_volume_A3": 14.6, "largest_move_of_the_host_A": 0.29, "guest_Bader_charge_e": -2.63, "guest_Hirshfeld_moment_muB": 0.0, "segregation_energy_eV": -0.25}}, {"form": "interstitial, 1.9 Å from the plane", "such_places_per_nm2": 3.47, "r²SCAN+rVV10": {"nearest_site_of_the_clean_cell_A": 1.42, "guest_to_neighbours_A": {"Al": [1.91, 1.92, 2.1, 2.17], "Sc": [2.13]}, "guest_Voronoi_volume_A3": 11.5, "largest_move_of_the_host_A": 0.64, "guest_Bader_charge_e": -3.03, "guest_Hirshfeld_moment_muB": 0.0, "segregation_energy_eV": 0.46}}, {"form": "interstitial, 1.9 Å from the plane", "such_places_per_nm2": 3.47, "r²SCAN+rVV10": {"nearest_site_of_the_clean_cell_A": 1.41, "guest_to_neighbours_A": {"Al": [1.91, 1.91, 2.11, 2.18], "Sc": [2.13]}, "guest_Voronoi_volume_A3": 11.4, "largest_move_of_the_host_A": 0.64, "guest_Bader_charge_e": -3.03, "guest_Hirshfeld_moment_muB": 0.0, "segregation_energy_eV": 0.46}}], "lowest_form": {"segregation_energy_eV": {"r²SCAN+rVV10": -0.64, "rev-vdW-DF2": -0.61, "RPBE+D4": -0.62}, "agreement": "The methods agree on the sign. In r²SCAN+rVV10, rev-vdW-DF2 and RPBE+D4 the interface binds the guest. They span 0.03 eV, or 5% of the largest."}, "cohesion": {"method": "The cell is parted between its two materials by 13 Å of vacuum, with a dipole correction, and relaxed. The change in the work of separation is the guest's energy on the faces less that in its lowest form at the interface (Rice and Wang's measure), so a positive one strengthens it and a negative one embrittles it. This is ideal brittle parting, with no plasticity, and it matters only as far as the guest gathers there. r²SCAN+rVV10 relaxed 5 of the potential's forms on the faces. The two materials stay joined at the cell's second interface.", "lab_check": "This sort missed its lab check, of the sign of a guest's effect on adhesion. With the guest in the lowest form that counted on either face, r²SCAN (in some cases r²SCAN+rVV10) had the right sign in 12 of 13 cases where it lowers a measured adhesion, and in 6 of 11 where it raises one (3 of 11 before we found values on oxides' faces unsound, and stopped counting them). With the guest kept on the wire's face those were 9 of 13 and 9 of 11. Most of the measurements are loose, and a bare face can be far more reactive than a real one.", "doubts": ["Some of these results are doubtful; see the notes after them."], "with_the_guest_on_the_face_of_the_wire": {"form": "added, 1.2 Å beneath the outermost plane of the face of Al3Sc", "r²SCAN+rVV10": {"guest_to_neighbours_A": {"Al": [2.05, 2.05, 2.06, 2.07], "Sc": [2.13, 2.2]}, "guest_Voronoi_volume_A3": 9.2, "largest_move_of_the_host_A": 0.18, "guest_Bader_charge_e": -3.23, "guest_Hirshfeld_moment_muB": 0.0, "change_in_work_function_eV": -0.08, "segregation_energy_eV": -0.63}, "rev-vdW-DF2": {"guest_Hirshfeld_moment_muB": 0.0}, "RPBE+D4": {"guest_Hirshfeld_moment_muB": 0.0}, "change_in_work_of_separation_eV_per_guest": {"r²SCAN+rVV10": 0.01, "rev-vdW-DF2": 0.01, "RPBE+D4": 0.03}, "at_this_coverage": {"r²SCAN+rVV10": {"J_m2": 0.0, "percent_of_the_clean_work": 0.5}}, "agreement": "In r²SCAN+rVV10, rev-vdW-DF2 and RPBE+D4 the value is within 0.05 eV of zero."}, "with_the_guest_on_the_face_of_the_other_material": {"form": "added, 1.6 Å beyond the outermost plane of the face of C", "r²SCAN+rVV10": {"guest_to_neighbours_A": {"C": [1.51, 1.51]}, "largest_move_of_the_host_A": 0.36, "guest_Bader_charge_e": -0.04, "guest_Hirshfeld_moment_muB": 0.3, "change_in_work_function_eV": 1.0, "segregation_energy_eV": 5.43}, "rev-vdW-DF2": {"guest_Hirshfeld_moment_muB": 0.23}, "RPBE+D4": {"guest_Hirshfeld_moment_muB": 0.24}, "change_in_work_of_separation_eV_per_guest": {"r²SCAN+rVV10": 6.07, "rev-vdW-DF2": 5.87, "RPBE+D4": 5.89}, "at_this_coverage": {"r²SCAN+rVV10": {"J_m2": 1.12, "percent_of_the_clean_work": 330.6}}, "agreement": "The methods agree on the sign. In r²SCAN+rVV10, rev-vdW-DF2 and RPBE+D4 it raises the work of this parting, which isn't the easiest. They span 0.20 eV, or 3% of the largest."}, "notes_on_the_results": {"doubts": ["In r²SCAN+rVV10, on the faces, the final single point has forces of up to 0.38 eV/Å, so the form may lie somewhat lower."]}}, "structure": {"about": "The lowest form at the interface, relaxed in r²SCAN+rVV10, in Å, from the guest outwards. The interface is normal to z.", "cell": [[8.655, 4.997, 0.0], [-8.655, 4.997, 0.0], [0.0, 0.0, 22.606]], "atoms": "C 0.00 0.00 0.00; Al -1.43 0.84 -1.21; Al 0.01 -1.66 -1.21; Al 1.48 -0.85 1.16; Al 0.00 1.70 1.16; Sc -1.52 -0.88 1.21; Sc 1.50 0.86 -1.37; Al 2.88 1.67 1.23; Al -2.92 -1.69 -1.22; Al 0.00 3.37 -1.26; Al -2.91 1.71 1.27; Al 2.92 -1.69 -1.26; Al 0.03 -3.37 1.28; Al 0.02 0.00 -3.67; Sc 4.29 -0.83 1.06; Sc 1.42 4.14 1.05; Al -2.82 3.32 -1.20; Al 1.46 -4.10 -1.20; Al 2.85 -3.35 1.20; Sc -4.30 0.82 -1.29; Sc -1.43 -4.14 -1.29; Sc -1.41 2.50 -3.61; Al 4.36 0.86 -1.24; Sc 1.46 -2.48 -3.61; Al -2.86 -0.01 -3.63; Al -1.43 -2.48 -3.63; Al -4.40 -0.90 1.20; Al 1.47 2.52 -3.67; Al 2.93 -0.01 -3.67; C 0.12 -0.71 4.81; C 0.84 0.54 4.82; C -1.32 -0.71 4.80; C 0.12 1.79 4.83; C -2.04 0.55 4.82; C 0.84 -1.96 4.83; C -1.32 1.79 4.83; C 2.29 0.54 4.83; C -2.04 -1.96 4.82; C 2.29 -1.96 4.83; C 3.01 -0.71 4.82; C 0.84 3.04 4.84; C 0.12 -3.20 4.84; C -1.32 -3.21 4.83; C 3.01 1.79 4.83; C -3.48 0.54 4.83; Al 5.67 1.64 1.20; C -2.04 3.04 4.83; Al -5.73 -1.66 -1.24; Al -4.29 2.49 -3.63; Al 0.02 -4.97 -3.63; C 2.29 3.04 4.84; Sc -4.31 -2.50 -3.63; Sc -1.42 -0.83 -6.00; Al 0.02 1.67 -6.00; Al 1.47 -0.84 -6.00; C -3.48 -1.96 4.83; C -4.21 -0.71 4.84; C 0.12 4.29 4.85; C 3.01 -3.21 4.84; C 4.45 -0.71 4.82; C 0.84 -4.45 4.85; C -4.21 1.79 4.84; Al -5.74 0.01 -3.63; C 4.45 1.79 4.83; Al -2.85 1.67 -5.99; Al 5.80 0.00 -3.64; Al 0.03 -3.32 -5.99; Al 2.91 1.67 -6.00; C 5.17 0.54 4.82; Al 7.18 -0.84 1.21; C 5.17 -1.96 4.83; Al -4.30 -0.83 -6.00; Al -2.86 -3.33 -5.99; Al -1.42 4.17 -5.99; Sc 4.36 -0.84 -6.01; C -5.65 -0.71 4.85; C -6.37 0.54 4.85; C -0.69 0.41 8.15; C 0.03 -0.84 8.15; C 6.61 0.54 4.83; C 0.03 1.65 8.16; C 1.47 -0.84 8.16; C -2.13 0.41 8.15; C -0.69 -2.09 8.15; C 1.47 1.65 8.17; C 2.20 0.41 8.17; Al -5.75 1.67 -5.99; Sc 1.47 0.83 -8.33; Al -1.41 0.80 -8.39; Al 0.01 -1.66 -8.39; C -2.85 -0.84 8.15; C -2.13 -2.09 8.15; C -0.69 2.90 8.18; C 2.20 -2.09 8.17; C -2.85 1.65 8.16; C 7.34 -0.71 4.84; C 0.03 -3.34 8.16; C -2.13 2.90 8.17; C 2.19 2.90 8.17; C 3.64 0.40 8.17; C 1.47 -3.34 8.18; Al -2.84 -1.66 -8.39; Al 0.05 3.34 -8.39; Al 2.94 -1.66 -8.39; C 0.03 4.15 8.17; C 3.64 -2.09 8.17; C -4.30 -0.84 8.16; C -2.85 -3.34 8.16; C 4.36 -0.84 8.17; C -4.30 1.65 8.17; C -0.69 -4.59 8.17; Sc -7.19 -0.82 -6.00; Sc -4.30 0.83 -8.33; C 4.36 1.65 8.17; Sc -1.41 -4.17 -8.33; Al 4.36 0.80 -8.39; C -5.02 0.41 8.17; C -5.02 -2.09 8.18; C 5.80 -0.84 8.17; Al -5.76 -1.65 -8.39; Al 5.78 -1.66 -8.39; C -6.46 0.40 8.17; C 6.52 0.41 8.17; Al 0.00 -0.03 -10.82; C -7.18 -0.84 8.17; Sc -1.41 2.49 -10.69; Al -7.18 0.81 -8.39; Sc 1.47 -2.51 -10.69; Al -2.83 -0.03 -10.82; Al -1.41 -2.48 -10.82; Al 1.48 2.52 -10.83; Al 2.94 -0.02 -10.83; Sc -4.30 -2.51 -10.69; Al 4.36 -2.48 -10.83; Al -5.76 -0.02 -10.83; Al 5.78 -0.03 -10.83; Al -8.60 -0.03 -10.83"}, "run_times": ["r²SCAN+rVV10 stresses of the perfect crystal, for its lattice, in the DFT code (4 atoms): 7 s on 16 vCPUs (AMD EPYC).", "relaxations with the learned potential PET-MAD, which propose the guest's sites, 4 runs (108 to 136 atoms): 150 to 550 s each on 16 vCPUs (AMD EPYC, Intel Xeon).", "r²SCAN+rVV10 relaxation, 21 runs (108 to 137 atoms): 70 to 746 s each on 8 vCPUs (AMD EPYC, Intel Xeon).", "r²SCAN+rVV10 single point, with a search for lower electronic states, in the DFT code, 2 runs (108 to 109 atoms): 335 to 372 s each on 8 vCPUs (AMD EPYC, Intel Xeon).", "rev-vdW-DF2 stresses of the perfect crystal, for its lattice, in the DFT code (4 atoms): 7 s on 16 vCPUs (AMD EPYC).", "rev-vdW-DF2 single point, with a search for lower electronic states, in the DFT code, 2 runs (108 to 109 atoms): 244 to 263 s each on 8 vCPUs (Intel Xeon).", "RPBE+D4 stresses of the perfect crystal, for its lattice, in the DFT code (4 atoms): 8 s on 16 vCPUs (AMD EPYC).", "RPBE+D4 single point, with a search for lower electronic states, in the DFT code, 2 runs (108 to 109 atoms): 75 to 263 s each on 8 vCPUs (AMD EPYC, Intel Xeon).", "r²SCAN+rVV10 single point, with a search for lower electronic states, in the DFT code, 2 runs (136 atoms): 21 to 27 s each on one H200.", "r²SCAN+rVV10 single point, with a search for lower electronic states, in the DFT code, 8 runs (137 atoms): 203 to 869 s each on 16 vCPUs (AMD EPYC, AMD EPYC 9755, Intel Xeon).", "rev-vdW-DF2 single point, with a search for lower electronic states, in the DFT code, 3 runs (137 atoms): 296 to 568 s each on 16 vCPUs (AMD EPYC, AMD EPYC 9755, Intel Xeon).", "rev-vdW-DF2 single point, with a search for lower electronic states, in the DFT code, 2 runs (136 atoms): 15 to 18 s each on one H200.", "RPBE+D4 single point, with a search for lower electronic states, in the DFT code, 3 runs (137 atoms): 217 to 337 s each on 16 vCPUs (AMD EPYC, AMD EPYC 9755, Intel Xeon).", "RPBE+D4 single point, with a search for lower electronic states, in the DFT code, 2 runs (136 atoms): 15 to 17 s each on one H200."]}